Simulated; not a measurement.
{"material": "A free film of tetragonal (P4₂/nmc) Hf0.5Zr0.5O2 with (101) faces, 2 layers of cations thick, at its crystal's own lattice, with 4 × (H2O taken up) on each face of the cell", "series": ["A free film of tetragonal (P4₂/nmc) Hf0.5Zr0.5O2 with (101) faces, 2 layers of cations thick, at its crystal's own lattice, with both faces ended alike. What changes is the ending.", "A free film of tetragonal (P4₂/nmc) Hf0.5Zr0.5O2 with (101) faces, at its crystal's own lattice, with 4 × (H2O taken up) on each face of the cell. What changes is the thickness.", "A free film of a compound in the phase tetragonal (P4₂/nmc) with (101) faces, 2 layers of cations thick, at its crystal's own lattice, with 4 × (H2O taken up) on each face of the cell. What changes is the compound.", "A free film of Hf0.5Zr0.5O2 with faces that come from the fluorite cube's {111}, 2 layers of cations thick, at its crystal's own lattice, with 4 × (H2O taken up) on each face of the cell. What changes is the phase and its face."], "method": "Plane-wave PAW DFT in VASP 6.6.1, with static nuclei and a 600 eV cutoff, on a neutral periodic film of Hf4Zr4O24H16 with 14 Å of vacuum and a dipole correction. It was cut from the crystal's r²SCAN+rVV10 structure (indexed on a cell of 3.580, 3.580 and 5.181 Å at 90.0°, 90.0° and 90.0°), with a face of 7.159 × 7.243 Å at 60.4°. Hf and Zr fill alternate planes, which cross the film. Energies are on a 1×2 k-mesh that is shifted off Γ. Levels are on a 2×2 one with Γ, which can miss a band's edge, and so are HSE06's energies, as differences from r²SCAN+rVV10's. One-shot HSE06 is HSE06's energy and levels on r²SCAN+rVV10's orbitals, without self-consistency. There is no vibrational energy, substrate or electrode. The learned potential PET-MAD, with an electrostatic term of ours, relaxed 1448 arrangements of a face on 1 cut of the crystal, with the inside held, and then 96 whole films. It also relaxed 11 starts made from the forms that like films take at another thickness or strain, in a smaller cell or in a like compound, or from its own with Hf and Zr exchanged. With steps from PET-MAD, r²SCAN+rVV10 relaxed 7 structures, and this is the lowest that keeps the phase. The others ended +0.00, +0.01, +0.02, +0.06, +0.08 and -0.19 eV from it. One that only DFT keeps may have little or no barrier against leaving its phase. No larger cell was searched, and no other phase unless this film or a like one fell into it. Every atom was free, with no symmetry. The other functionals' values are single points on that structure and on its crystal's. By our own marks, a film keeps its phase if at most a twentieth of its middle layers' bonds break, as few are new, and as vectors they lie within 0.3 Å of the crystal's on average, and keep 40% of the differences between their lengths. A bond that moves by over 1.2 Å counts as broken.", "known_errors": ["r²SCAN+rVV10's adsorption energies of water, with no vibrations, against 10 heats measured on oxides' powders: 39% off on average (our mark is 25%), and 10 are too large in size; the changes between them are 59% off (mark 50%), and 26 of 33 go the right way. This missed our marks.", "r²SCAN+rVV10's adsorption energies of water and ammonia, with no vibrations, against 6 from thermal desorption off single faces of TiO2 and MgO: 24% off on average (our mark is 25%), and 5 are too large in size; the changes between them are 40% off (mark 50%), and 6 of 6 go the right way. This met our marks.", "r²SCAN+rVV10's surface energies with water, against 7 measured on powders: 62% off on average (our mark is 25%), and 0 are too large in size; the changes between them are 92% off (mark 50%), and 13 of 17 go the right way. This missed our marks.", "The crystals' ionisation energies in HSE06, one-shot or self-consistent, against 9 from photoemission on oxides and GaN: 7% off on average (our mark is 10%), and 3 are too large in size; the changes between them are 71% off (mark 50%), and 24 of 27 go the right way. This missed our marks.", "A search with twice the effort, from another seed, found a lower form, by over 0.02 J/m², in 3 of 34 films with an ending or moved ions that keep their phase. The largest gain was 0.09 J/m², or 8% of their mean surface energy.", "The records give the forms so found, but a film with no such start may have missed as much.", "With hydrogen on the faces, the levels depend on which of several nearly tied arrangements is lowest. In 33 of our first 94 watered films with several forms, those within 0.1 eV of each other differed by over 0.5 eV in the vacuum's step, and by up to 1.9 eV, or 30% of an ionisation energy.", "In PBEsol, Quantum ESPRESSO's energies for each area differ from VASP's by 1.1% on average, in 82 of our bare films.", "On average over the 306 of our bare Hf0.5Zr0.5O2 films that had both, one-shot HSE06 differs from self-consistent HSE06 by 0.2% in the energy for each area, +0.05 eV (+0.6%) in the ionisation energy and +0.13 eV (+2.4%) in the gap."], "doubts": ["Some of these results are doubtful; see the notes after them."], "thickness_at_the_crystal's_density_nm": 0.59, "r²SCAN+rVV10_phase": "Of the 32 bonds that its middle has as cut, it has broken 0, and it has made 0 new. As vectors they lie 0.20 Å from the crystal's, and have 144% of the differences between their lengths. The coordination there is 5.9. So it keeps its phase. It is only metastable, as another film that was found lies 0.19 eV a cell (24 meV per cation) lower in r²SCAN+rVV10, at the same lattice. Of the 32 bonds that that one's middle has as cut, it has broken 4, and it has made 0 new. As vectors they lie 0.51 Å from the crystal's, and have 127% of the differences between their lengths. The coordination there is 6.4. So it has left its phase, as it was cut.", "energies": {"about": "The film's energy over that of its crystal and the gases, for the area of its two faces, so it's their mean. The cell takes up 8 H2O, as free molecules at 0 K.", "surface_energy_J_per_m2": {"r²SCAN+rVV10": -0.326, "r²SCAN": -0.354, "PBEsol": -0.366, "LDA": -0.673, "one-shot HSE06": -0.213, "HSE06": -0.218}, "the_compound's_usual_phase": "monoclinic (P2₁/c)", "the_film's_energy_over_that_phase's_crystal_and_the_gases_meV_per_cation": {"r²SCAN+rVV10": -134.6, "r²SCAN": -135.2, "PBEsol": -151.1, "LDA": -388.6, "one-shot HSE06": -23.9, "HSE06": -28.6}, "its_own_crystal's_part_of_that_meV_per_cation": {"r²SCAN+rVV10": 94.9, "r²SCAN": 114.1, "PBEsol": 106.6, "LDA": 84.7, "one-shot HSE06": 125.9, "HSE06": 124.8}, "coverage": "8.87 × (H2O taken up) per nm²", "energy_of_the_change_from_the_bare_film_eV": {"for": "each (H2O taken up)", "r²SCAN+rVV10": -1.238, "r²SCAN": -1.103, "PBEsol": -1.073, "LDA": -1.449, "one-shot HSE06": -0.94, "HSE06": -0.942, "methods_agree_on_the_sign": "yes"}}, "r²SCAN+rVV10_stress": {"about": "The film's stress beyond its crystal's, as the mean of its two faces. It's positive where a face would shrink, and x is along the cell's first axis.", "surface_stress_N_per_m": {"xx": -1.04, "yy": 1.43, "xy": 0.0}}, "levels_eV": {"the_top's_vacuum_over_the_bottom's": {"r²SCAN+rVV10": -0.02, "r²SCAN": -0.02, "PBEsol": -0.02, "LDA": -0.02, "HSE06": -0.03}, "about_the_edges": "Against the vacuum beside each face. The film's own edges are its last filled and first empty levels, wherever in the film they lie. The crystal's edges are those of the bulk, placed by the mean potential at the middle layers' cations, so they leave out surface states and confinement.", "the_film's_own_edges": {"r²SCAN+rVV10": {"top": {"ionisation_energy": 6.0, "electron_affinity": 1.03}, "bottom": {"ionisation_energy": 6.03, "electron_affinity": 1.05}, "gap": 4.97}, "one-shot HSE06": {"top": {"ionisation_energy": 6.73, "electron_affinity": 0.97}, "bottom": {"ionisation_energy": 6.75, "electron_affinity": 0.99}, "gap": 5.76}, "HSE06": {"top": {"ionisation_energy": 6.71, "electron_affinity": 1.01}, "bottom": {"ionisation_energy": 6.74, "electron_affinity": 1.04}, "gap": 5.7}}, "the_crystal's_edges": {"r²SCAN+rVV10": {"top": {"ionisation_energy": 5.96, "electron_affinity": 1.13}, "bottom": {"ionisation_energy": 5.98, "electron_affinity": 1.16}, "gap": 4.82}, "one-shot HSE06": {"top": {"ionisation_energy": 6.66, "electron_affinity": 0.63}, "bottom": {"ionisation_energy": 6.68, "electron_affinity": 0.65}, "gap": 6.03}, "HSE06": {"top": {"ionisation_energy": 6.65, "electron_affinity": 0.72}, "bottom": {"ionisation_energy": 6.68, "electron_affinity": 0.75}, "gap": 5.94}}, "change_in_the_crystal's_ionisation_energy_from_the_bare_film_as_the_faces'_mean": {"r²SCAN+rVV10": -1.71, "one-shot HSE06": -1.72, "HSE06": -1.68, "methods_agree_on_the_sign": "yes"}}, "r²SCAN+rVV10_structure": {"about": "Coordinations are Hoppe's effective ones, with their weighted bond lengths. An anion's charge is Bader's, with its hydrogens'. A face's anions are those down to 1.2 Å under its outer layer of cations.", "space_group_within_0.05_A": "Pm", "its_cut_leaves_two_like_faces": true, "the_crystal": {"coordination": 6.7, "bond_A": 2.15, "bader_charge_e": 2.68, "anions": ["8 O on 4 cations at 2.22 Å, -1.34 e"]}, "layers_of_cations_from_the_top": {"coordination": [5.8, 5.9], "bond_A": [2.116, 2.117], "bader_charge_e": [2.68, 2.68]}, "spacings_between_them_A": [3.061], "their_changes_from_the_crystal's_percent": [3.9], "each_face's_anions_and_any_foreign_ones_inside": {"top": ["4 O on 3 cations at 2.11 Å, -1.29 e", "2 O on 4 cations at 2.25 Å, -1.34 e", "2 OH on 1 cation at 2.09 Å, -0.69 e", "2 OH on 3 cations at 2.37 Å, -0.72 e", "2 OH2 on 1 cation at 2.49 Å, -0.02 e"], "bottom": ["4 O on 3 cations at 2.10 Å, -1.29 e", "2 O on 4 cations at 2.25 Å, -1.34 e", "2 OH on 1 cation at 2.11 Å, -0.70 e", "2 OH on 3 cations at 2.37 Å, -0.71 e", "2 OH2 on 1 cation at 2.46 Å, -0.02 e"]}, "cell_A": [[7.159, 0.0, 0.0], [3.58, 6.297, 0.0], [0.0, 0.0, 22.8]], "fractional_positions": {"H": "0.2811 0.4378 0.6930; 0.7808 0.4380 0.6923; 0.3011 0.1075 0.6721; 0.5913 0.1073 0.6721; 0.8013 0.1082 0.6719; 0.0900 0.1085 0.6719; 0.9217 0.6564 0.6531; 0.4216 0.6564 0.6530; 0.0195 0.9603 0.3485; 0.5197 0.9600 0.3483; 0.3480 0.5147 0.3294; 0.1368 0.5154 0.3293; 0.6365 0.5157 0.3293; 0.8473 0.5156 0.3293; 0.6568 0.1861 0.3071; 0.1562 0.1861 0.3070", "O": "0.7463 0.0082 0.6679; 0.2451 0.0084 0.6679; 0.3353 0.3294 0.6635; 0.8351 0.3293 0.6629; 0.9388 0.6227 0.6119; 0.4381 0.6227 0.6119; 0.4749 0.0501 0.5808; 0.9747 0.0502 0.5803; 0.1050 0.2909 0.5431; 0.6039 0.2910 0.5430; 0.6578 0.6840 0.5283; 0.1581 0.6833 0.5283; 0.7811 0.9366 0.4726; 0.2818 0.9368 0.4726; 0.8318 0.3365 0.4573; 0.3312 0.3371 0.4567; 0.4620 0.5764 0.4200; 0.9614 0.5765 0.4199; 0.0026 0.9945 0.3896; 0.5024 0.9947 0.3894; 0.6031 0.2941 0.3368; 0.1024 0.2940 0.3367; 0.1930 0.6140 0.3342; 0.6924 0.6148 0.3341", "Hf": "0.3020 0.3960 0.5739; 0.8021 0.3956 0.5732; 0.1489 0.7018 0.4394; 0.6484 0.7030 0.4393", "Zr": "0.7901 0.9194 0.5616; 0.2903 0.9196 0.5616; 0.6362 0.2278 0.4274; 0.1359 0.2277 0.4272"}}, "notes_on_the_results": {"doubts": ["No barrier towards the lower film was calculated, so this one may only rest on a shoulder on the way there."]}, "run_times": ["a crystal's r²SCAN+rVV10 relaxation in VASP, with steps from PET-MAD, 5 runs (12 to 24 atoms): 246 to 776 s each on 16 vCPUs (AMD EPYC, Intel Xeon).", "a search of the faces with the learned potential PET-MAD, 5 runs (24 to 48 atoms): 152 to 1,718 s each on 16 vCPUs (AMD EPYC, Intel Xeon).", "a film's r²SCAN+rVV10 relaxation in VASP, with steps from PET-MAD, 4 runs (24 atoms): 391 to 1,906 s each on 8 vCPUs (AMD EPYC, Intel Xeon).", "a film's r²SCAN+rVV10 relaxation in VASP, with steps from PET-MAD, 7 runs (48 atoms): 328 to 1,100 s each on 16 vCPUs (AMD EPYC, Intel Xeon).", "relaxations with the learned potential PET-MAD, 5 runs (24 to 48 atoms): 30 to 90 s each on 8 vCPUs (AMD EPYC, Intel Xeon).", "a film's single points in VASP, in r²SCAN+rVV10, r²SCAN, PBEsol and the LDA, with Bader's charges by critic2 (48 atoms): 371 s on 16 vCPUs (AMD EPYC).", "a film's one-shot HSE06 single point in VASP, after one in r²SCAN+rVV10, 2 runs (24 to 48 atoms): 222 to 426 s each on 16 vCPUs (AMD EPYC, Intel Xeon).", "a film's HSE06 single point in VASP, after one in r²SCAN+rVV10 (48 atoms): 2,159 s on 32 vCPUs (AMD EPYC).", "a crystal's single points in VASP, in r²SCAN+rVV10, r²SCAN, PBEsol and the LDA, with Bader's charges by critic2 (12 atoms): 261 s on 8 vCPUs (AMD EPYC).", "a crystal's one-shot HSE06 single point in VASP, after one in r²SCAN+rVV10, 3 runs (12 atoms): 203 to 313 s each on 8 vCPUs (AMD EPYC).", "a crystal's HSE06 single point in VASP, after one in r²SCAN+rVV10, 3 runs (12 atoms): 929 to 1,879 s each on 32 vCPUs (AMD EPYC).", "a crystal's single points in VASP, in r²SCAN+rVV10, r²SCAN, PBEsol and the LDA, with Bader's charges by critic2, 2 runs (12 atoms): 192 to 322 s each on 16 vCPUs (AMD EPYC).", "a film's single points in VASP, in r²SCAN+rVV10, r²SCAN, PBEsol and the LDA, with Bader's charges by critic2 (24 atoms): 464 s on 8 vCPUs (AMD EPYC).", "a film's HSE06 single point in VASP, after one in r²SCAN+rVV10 (24 atoms): 1,219 s on 16 vCPUs (Intel Xeon).", "a molecule's r²SCAN+rVV10 relaxation in VASP, and its single points in the other functionals (3 atoms): 457 s on 16 vCPUs (AMD EPYC)."]}